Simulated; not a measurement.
{"material": "amorphous SiO₂/largely crystalline HfO₂ with an oxide layer of 75% Be and 25% Mg", "family": "dipole layers between amorphous silica and largely crystalline hafnia", "design": {"dopant": "Be", "codopant": "Mg", "share": 25}, "added_cations_1e14_per_cm2": {"Be": 5.44, "Mg": 1.81}, "method": "Learned potentials made this structure. NEP89 quenched the two films, and PET-MAD relaxed them, and then, with every mass set to 25 u, melted the middle of the stack at 5000 K, held it at 3200 K for 4.5 ps, cooled it to 1400 K in 9 ps and then to 100 K, and relaxed it. r²SCAN at 500 eV (PAW, Γ point, dipole correction) then relaxed it for up to 12 steps, towards 0.12 eV/Å. Atoms tagged 0 stayed where the potentials put them, and those tagged 2 moved as one body. The undoped stacks' and crystalline oxides' values were calculated beforehand in the DFT code, with the same PAW files. A threshold shift is the vacuum step of a blank, which is the same stack with a layer of HfO₂, less this stack's.", "check_against_measurements": "This method missed its check: for six elements, differences between mean shifts were 0.32 V off, where 0.25 was allowed and predicting no change gives 0.44. That supports a large change's direction, and not its size. The other quantities are unchecked. No measured shift was compared for Be.", "limits": "There is no silicon channel, gate metal or fixed charge, and the layer was put at the interface by hand. The potentials have no explicit long-range electrostatics. PET-MAD's energies favour large dipoles more than r²SCAN's do, so it probably exaggerates differences between layers. The slab's free faces can set its gap. The melt's height is fixed by an assumed volume for each oxide, which the added thickness mostly repeats.", "note": "This is one small glass. Its step scatters from glass to glass by 0.6 to 1.2 V, depending on the layer, so only the mean of many is a prediction. A state's shares are as the DFT code divides it among the atoms, and another division would give other shares.", "zero_of_the_shifts": "The blank only adds HfO₂ to HfO₂, which should shift nothing, yet its vacuum step lies 0.26 ± 0.05 V from that of the stack with no layer, for an unknown cause. So the zero of these shifts is unsure by about that much, and those from the blank were mostly more negative than the measured ones.", "threshold_shift_of_all_cells_V": {"mean": 0.016, "standard_error": 0.08, "cells": 127, "mean_from_the_stack_with_no_layer": 0.277}, "r2SCAN": {"vacuum_step_hafnia_less_silica_eV": -1.597, "slab_gap_eV": 4.151, "highest_filled_state_shares": {"O": 0.95, "Si": 0.0, "Hf": 0.04, "Be": 0.0, "Mg": 0.0}, "lowest_empty_state_shares": {"O": 0.43, "Si": 0.0, "Hf": 0.57, "Be": 0.0, "Mg": 0.0}, "threshold_shift_V": -0.299, "largest_force_left_eV_per_angstrom": 0.07, "dopants": {"Be": {"effective_coordination_number": 3.12, "oxygen_bond_angstrom": 1.579, "share_of_its_oxygens_on_Si": 0.76, "share_of_its_oxygens_on_Hf": 0.35}, "Mg": {"effective_coordination_number": 4.35, "oxygen_bond_angstrom": 2.051, "share_of_its_oxygens_on_Si": 0.89, "share_of_its_oxygens_on_Hf": 0.33}}, "Si_O_Si_bridges": 37, "oxygens_on_one_Si": 22, "O_O_bonds": 0}, "structure_from_the_learned_potentials": {"cell_angstrom": [10.5, 10.5, 28.0], "elements": "O O O O Si Si O Si Si Si Si O O Si O O O O Si O O O Si O O O Si Si O Si Si Si Si O O O O Si O O O Si O Si O O O O Si O O O O O O Si Si O Si O O O O O Si O O O O Si O O Hf O O O O O O O O O O O O O O Hf O Hf O Hf O O Hf O O O O O Hf Hf O Hf O O O O O Hf O Hf Hf Hf O Hf O Hf O Hf O O O O O O Hf Hf Hf O Hf O O O Hf Hf Hf O O O O Hf Hf O O Be Be O O Mg O Be O O O Be O Be Mg Be", "tags": "1110011010111111010010010010010001010111011110111000001101001110101001011121111211222112221122121211212122222221122212121212111222121121211211121111111111111111", "positions_angstrom": [[1.329, 2.338, 9.706], [0.267, 6.629, 16.485], [3.708, 6.648, 16.621], [1.158, 9.436, 7.401], [10.282, 9.322, 8.207], [8.878, 3.764, 15.11], [2.244, 7.132, 11.615], [3.871, 9.848, 6.715], [1.916, 2.369, 17.849], [7.702, 5.45, 6.667], [4.077, 0.091, 9.568], [4.976, 7.365, 11.355], [1.368, 4.664, 11.194], [8.206, 6.78, 14.299], [3.704, 8.828, 13.125], [0.298, 10.081, 9.613], [6.388, 6.367, 6.468], [5.501, 3.316, 11.537], [8.786, 3.986, 9.06], [4.925, 8.612, 6.545], [10.272, 4.439, 9.319], [4.45, 1.598, 9.037], [5.206, 7.167, 7.228], [9.429, 9.192, 11.935], [5.641, 7.363, 8.793], [8.546, 9.056, 5.627], [3.707, 7.36, 12.366], [4.771, 2.083, 7.524], [7.656, 3.997, 5.932], [1.268, 4.016, 9.719], [1.164, 9.407, 5.789], [3.706, 4.853, 8.124], [9.131, 0.048, 6.03], [4.882, 4.693, 9.251], [3.899, 6.18, 7.188], [0.768, 0.786, 11.85], [9.299, 10.493, 7.66], [1.233, 0.769, 10.254], [7.503, 8.064, 10.483], [2.116, 5.107, 15.214], [9.624, 7.906, 7.747], [9.698, 0.235, 12.383], [0.832, 5.739, 13.353], [8.726, 7.789, 11.567], [5.301, 9.689, 10.166], [0.422, 7.996, 5.381], [5.99, 1.518, 13.202], [1.725, 7.837, 14.47], [5.876, 8.12, 10.203], [3.931, 3.467, 7.292], [6.352, 2.299, 7.391], [4.395, 0.877, 6.48], [0.125, 0.099, 5.324], [2.744, 9.601, 5.53], [9.44, 7.833, 14.617], [4.789, 2.592, 12.838], [9.46, 7.758, 6.111], [7.865, 7.104, 12.752], [7.792, 2.586, 6.738], [8.871, 6.288, 5.891], [2.76, 0.223, 10.52], [9.474, 0.838, 16.559], [8.7, 1.241, 11.742], [8.246, 1.367, 5.748], [2.645, 9.184, 14.341], [8.867, 2.793, 7.949], [4.682, 3.623, 14.084], [2.251, 5.004, 8.822], [7.91, 5.144, 8.272], [0.94, 6.128, 11.781], [3.472, 9.816, 8.303], [10.036, 6.802, 11.22], [1.908, 5.669, 17.293], [9.79, 0.238, 14.001], [1.471, 9.528, 22.674], [8.421, 6.041, 18.764], [0.471, 5.795, 18.871], [10.463, 3.357, 14.72], [3.51, 4.042, 16.968], [6.713, 6.03, 22.676], [0.034, 9.497, 18.749], [3.495, 9.392, 15.722], [1.785, 7.778, 20.857], [9.528, 9.533, 22.624], [9.525, 6.037, 22.631], [3.086, 2.613, 18.973], [8.688, 2.57, 19.05], [5.566, 0.78, 22.245], [4.315, 4.287, 20.664], [8.157, 6.033, 21.154], [5.729, 8.319, 17.456], [3.996, 7.602, 18.439], [4.315, 0.78, 20.658], [7.041, 4.282, 20.861], [6.965, 6.612, 17.351], [7.04, 0.781, 20.86], [7.563, 10.286, 18.818], [4.271, 6.04, 22.622], [3.451, 9.647, 18.863], [3.138, 5.791, 19.031], [5.569, 4.282, 22.248], [5.681, 0.712, 18.91], [7.039, 7.782, 20.863], [4.764, 4.271, 18.528], [1.788, 0.78, 20.856], [9.568, 0.782, 20.67], [9.527, 2.531, 22.625], [6.714, 9.532, 22.676], [1.786, 4.284, 20.851], [2.903, 9.529, 21.14], [4.272, 9.533, 22.613], [9.35, 0.737, 18.534], [1.728, 9.944, 17.645], [0.323, 0.78, 22.251], [9.567, 4.284, 20.671], [5.565, 7.781, 22.249], [1.973, 0.102, 13.979], [0.323, 4.281, 22.252], [0.514, 9.278, 16.108], [0.321, 7.779, 22.255], [8.537, 8.204, 17.163], [1.47, 6.026, 22.675], [7.121, 10.366, 15.0], [1.47, 2.534, 22.668], [3.353, 1.934, 12.548], [5.314, 0.535, 17.006], [4.336, 5.023, 15.385], [2.906, 6.032, 21.143], [8.155, 9.532, 21.152], [4.273, 2.532, 22.612], [5.494, 9.516, 15.906], [6.714, 2.531, 22.672], [7.897, 2.623, 14.579], [1.898, 7.852, 17.99], [8.158, 2.531, 21.151], [10.142, 7.547, 18.296], [2.904, 2.533, 21.138], [0.966, 3.693, 17.601], [5.86, 2.605, 18.847], [9.568, 7.778, 20.67], [5.618, 6.178, 18.814], [9.622, 4.3, 18.478], [8.978, 9.639, 15.602], [4.315, 7.78, 20.66], [3.707, 6.276, 13.592], [0.413, 7.78, 15.396], [0.886, 4.558, 14.406], [6.935, 7.165, 15.26], [7.664, 3.689, 10.235], [0.584, 1.326, 15.17], [5.941, 4.939, 16.66], [2.29, 0.906, 12.704], [2.14, 1.37, 16.552], [8.802, 4.139, 16.687], [0.891, 1.275, 18.558], [2.154, 6.331, 14.162], [8.583, 5.21, 14.375], [5.861, 4.037, 10.201], [7.311, 2.463, 11.778], [7.024, 1.394, 14.34]]}, "structure_after_r2SCAN": {"cell_angstrom": [10.5, 10.5, 28.0], "elements": "O O O O Si Si O Si Si Si Si O O Si O O O O Si O O O Si O O O Si Si O Si Si Si Si O O O O Si O O O Si O Si O O O O Si O O O O O O Si Si O Si O O O O O Si O O O O Si O O Hf O O O O O O O O O O O O O O Hf O Hf O Hf O O Hf O O O O O Hf Hf O Hf O O O O O Hf O Hf Hf Hf O Hf O Hf O Hf O O O O O O Hf Hf Hf O Hf O O O Hf Hf Hf O O O O Hf Hf O O Be Be O O Mg O Be O O O Be O Be Mg Be", "tags": "1110011010111111010010010010010001010111011110111000001101001110101001011121111211222112221122121211212122222221122212121212111222121121211211121111111111111111", "positions_angstrom": [[1.346, 2.376, 9.727], [0.309, 6.901, 16.573], [3.762, 6.912, 16.69], [1.158, 9.436, 7.401], [10.282, 9.322, 8.207], [8.971, 3.984, 15.193], [2.275, 7.213, 11.573], [3.871, 9.848, 6.715], [2.006, 2.675, 17.903], [7.702, 5.45, 6.667], [4.08, 0.097, 9.562], [4.997, 7.446, 11.365], [1.343, 4.746, 11.204], [8.308, 6.97, 14.365], [3.648, 9.015, 13.022], [0.315, 10.106, 9.608], [6.388, 6.367, 6.468], [5.519, 3.473, 11.588], [8.786, 3.986, 9.06], [4.925, 8.612, 6.545], [10.266, 4.444, 9.33], [4.45, 1.598, 9.037], [5.206, 7.167, 7.228], [9.427, 9.327, 11.944], [5.641, 7.363, 8.793], [8.546, 9.056, 5.627], [3.71, 7.511, 12.347], [4.771, 2.083, 7.524], [7.656, 3.997, 5.932], [1.266, 4.051, 9.744], [1.164, 9.407, 5.789], [3.706, 4.853, 8.124], [9.131, 0.048, 6.03], [4.888, 4.71, 9.241], [3.899, 6.18, 7.188], [0.791, 0.86, 11.852], [9.299, 10.493, 7.66], [1.249, 0.795, 10.256], [7.524, 8.106, 10.493], [2.153, 5.366, 15.293], [9.624, 7.906, 7.747], [9.725, 0.359, 12.414], [0.913, 5.894, 13.373], [8.751, 7.906, 11.592], [5.33, 9.719, 10.133], [0.422, 7.996, 5.381], [6.02, 1.747, 13.321], [1.764, 8.059, 14.52], [5.9, 8.153, 10.187], [3.931, 3.467, 7.292], [6.352, 2.299, 7.391], [4.395, 0.877, 6.48], [0.125, 0.099, 5.324], [2.744, 9.601, 5.53], [9.504, 8.064, 14.686], [4.803, 2.796, 12.91], [9.46, 7.758, 6.111], [7.922, 7.273, 12.822], [7.792, 2.586, 6.738], [8.871, 6.288, 5.891], [2.777, 0.258, 10.527], [9.574, 1.09, 16.612], [8.723, 1.379, 11.791], [8.246, 1.367, 5.748], [2.698, 9.39, 14.315], [8.867, 2.793, 7.949], [4.672, 3.852, 14.136], [2.251, 5.004, 8.822], [7.91, 5.144, 8.272], [0.967, 6.227, 11.785], [3.472, 9.816, 8.303], [10.059, 6.915, 11.249], [1.963, 5.97, 17.371], [9.836, 0.403, 14.03], [1.547, 9.849, 22.752], [8.481, 6.34, 18.829], [0.538, 6.117, 18.968], [10.552, 3.554, 14.81], [3.545, 4.299, 17.044], [6.789, 6.351, 22.755], [0.092, 9.811, 18.829], [3.604, 9.628, 15.653], [1.861, 8.099, 20.936], [9.604, 9.854, 22.703], [9.601, 6.358, 22.71], [3.164, 2.905, 19.049], [8.776, 2.887, 19.13], [5.642, 1.101, 22.324], [4.392, 4.608, 20.742], [8.234, 6.354, 21.233], [5.772, 8.628, 17.484], [4.059, 7.906, 18.497], [4.391, 1.101, 20.737], [7.117, 4.603, 20.939], [7.02, 6.91, 17.419], [7.116, 1.102, 20.939], [7.617, 10.647, 18.857], [4.347, 6.361, 22.7], [3.505, 9.952, 18.927], [3.205, 6.095, 19.106], [5.646, 4.603, 22.327], [5.745, 1.074, 19.012], [7.116, 8.103, 20.942], [4.821, 4.593, 18.592], [1.865, 1.101, 20.935], [9.644, 1.103, 20.749], [9.603, 2.852, 22.704], [6.79, 9.853, 22.755], [1.862, 4.605, 20.93], [2.979, 9.85, 21.219], [4.348, 9.854, 22.692], [9.43, 1.064, 18.595], [1.775, 10.246, 17.723], [0.399, 1.101, 22.33], [9.643, 4.605, 20.75], [5.641, 8.102, 22.328], [2.004, 0.313, 14.012], [0.4, 4.602, 22.331], [0.577, 9.522, 16.187], [0.397, 8.1, 22.334], [8.585, 8.497, 17.24], [1.546, 6.348, 22.753], [7.188, 10.632, 15.104], [1.546, 2.855, 22.746], [3.387, 2.105, 12.583], [5.308, 0.923, 17.111], [4.377, 5.267, 15.456], [2.982, 6.352, 21.222], [8.232, 9.853, 21.231], [4.349, 2.853, 22.691], [5.528, 9.916, 16.017], [6.79, 2.852, 22.751], [7.977, 2.844, 14.689], [1.962, 8.155, 18.055], [8.234, 2.852, 21.23], [10.21, 7.855, 18.367], [2.981, 2.854, 21.217], [1.04, 3.999, 17.708], [5.94, 2.954, 18.976], [9.644, 8.1, 20.749], [5.677, 6.508, 18.887], [9.692, 4.618, 18.554], [9.046, 9.88, 15.678], [4.391, 8.101, 20.739], [3.728, 6.502, 13.635], [0.47, 8.032, 15.471], [0.956, 4.767, 14.477], [7.043, 7.292, 15.339], [7.654, 3.719, 10.229], [0.648, 1.54, 15.213], [5.961, 5.201, 16.772], [2.307, 1.088, 12.722], [2.205, 1.647, 16.616], [8.879, 4.404, 16.759], [0.972, 1.585, 18.624], [2.188, 6.55, 14.202], [8.736, 5.411, 14.409], [5.883, 4.105, 10.21], [7.308, 2.571, 11.809], [7.092, 1.637, 14.43]]}, "run_times": ["melt and quench of 2 cells with the learned potential PET-MAD, 64 runs (160 atoms): 1,995 to 9,053 s each on 4 vCPUs (AMD EPYC, Intel Xeon).", "r²SCAN relaxation, 128 runs (160 atoms): 138 to 1,126 s each on 16 vCPUs (AMD EPYC, Intel Xeon).", "HSE06 single point, 4 runs (160 atoms): 583 to 738 s each on 16 vCPUs (Intel Xeon)."]}